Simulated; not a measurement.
{"material": "amorphous SiO₂/largely crystalline HfO₂ with an oxide layer of 50% Ca and 50% Zr", "family": "dipole layers between amorphous silica and largely crystalline hafnia", "design": {"dopant": "Zr", "codopant": "Ca", "share": 50}, "added_cations_1e14_per_cm2": {"Ca": 3.63, "Zr": 3.63}, "method": "Learned potentials made this structure. NEP89 quenched the two films, and PET-MAD relaxed them, and then, with every mass set to 25 u, melted the middle of the stack at 5000 K, held it at 3200 K for 4.5 ps, cooled it to 1400 K in 9 ps and then to 100 K, and relaxed it. r²SCAN at 500 eV (PAW, Γ point, dipole correction) then relaxed it for up to 12 steps, towards 0.12 eV/Å. Atoms tagged 0 stayed where the potentials put them, and those tagged 2 moved as one body. The undoped stacks' and crystalline oxides' values were calculated beforehand in the DFT code, with the same PAW files. A threshold shift is the vacuum step of a blank, which is the same stack with a layer of HfO₂, less this stack's.", "check_against_measurements": "This method missed its check: for six elements, differences between mean shifts were 0.32 V off, where 0.25 was allowed and predicting no change gives 0.44. That supports a large change's direction, and not its size. The other quantities are unchecked. No measured shift was compared for Ca. No measured shift was compared for Zr.", "limits": "There is no silicon channel, gate metal or fixed charge, and the layer was put at the interface by hand. The potentials have no explicit long-range electrostatics. PET-MAD's energies favour large dipoles more than r²SCAN's do, so it probably exaggerates differences between layers. The slab's free faces can set its gap. The melt's height is fixed by an assumed volume for each oxide, which the added thickness mostly repeats.", "note": "This is one small glass. Its step scatters from glass to glass by 0.6 to 1.2 V, depending on the layer, so only the mean of many is a prediction. A state's shares are as the DFT code divides it among the atoms, and another division would give other shares.", "zero_of_the_shifts": "The blank only adds HfO₂ to HfO₂, which should shift nothing, yet its vacuum step lies 0.26 ± 0.05 V from that of the stack with no layer, for an unknown cause. So the zero of these shifts is unsure by about that much, and those from the blank were mostly more negative than the measured ones.", "threshold_shift_of_all_cells_V": {"mean": -0.482, "standard_error": 0.075, "cells": 127, "mean_from_the_stack_with_no_layer": -0.213}, "r2SCAN": {"vacuum_step_hafnia_less_silica_eV": -0.971, "slab_gap_eV": 4.514, "highest_filled_state_shares": {"O": 0.95, "Si": 0.0, "Hf": 0.04, "Ca": 0.0, "Zr": 0.0}, "lowest_empty_state_shares": {"O": 0.34, "Si": 0.03, "Hf": 0.15, "Ca": 0.03, "Zr": 0.45}, "threshold_shift_V": -0.573, "largest_force_left_eV_per_angstrom": 0.118, "dopants": {"Ca": {"effective_coordination_number": 5.02, "oxygen_bond_angstrom": 2.375, "share_of_its_oxygens_on_Si": 0.67, "share_of_its_oxygens_on_Hf": 0.5}, "Zr": {"effective_coordination_number": 5.4, "oxygen_bond_angstrom": 2.078, "share_of_its_oxygens_on_Si": 0.35, "share_of_its_oxygens_on_Hf": 0.65}}, "Si_O_Si_bridges": 39, "oxygens_on_one_Si": 18, "O_O_bonds": 0}, "structure_from_the_learned_potentials": {"cell_angstrom": [10.5, 10.5, 29.0], "elements": "O Si Si Si O O O Si O O O O O O O Si O O Si Si O O Si O O Si O O Si O Si O Si O Si O O O Si O O O O O Si Si O O O Si O O O O Si O O Si O O O O O Si O Si O Si Si Si O O O O O Hf O Hf O O Hf Hf Hf Hf Hf O O O Hf O O O O Hf O Hf O O O O O O O O O O O O O Hf O Hf Hf O Hf Hf O O O O Hf Hf O O O Hf O O Hf O Hf Hf Hf O O O Hf O O O O Hf O O Ca Zr O O O Zr O O Zr O Zr O Ca O O Ca O Ca O O", "tags": "11101010011010101100010010001110100001111110111101101010100001010011101011112111111121212122222122121222122212212221111121112221112222112212212111111111111111111111", "positions_angstrom": [[2.524, 9.479, 10.192], [5.997, 8.33, 10.159], [3.092, 7.971, 10.245], [6.634, 8.382, 7.469], [3.598, 1.133, 13.759], [3.826, 2.789, 8.784], [6.015, 9.369, 11.382], [9.465, 2.589, 8.237], [0.504, 2.255, 7.773], [0.197, 8.43, 10.601], [2.063, 6.973, 9.465], [0.215, 10.23, 7.731], [7.727, 8.927, 13.229], [9.564, 5.928, 6.05], [6.476, 6.808, 10.524], [0.152, 10.073, 6.095], [1.817, 3.845, 10.272], [4.515, 8.051, 9.571], [8.408, 1.641, 5.8], [4.251, 2.934, 7.244], [5.741, 6.997, 7.471], [6.487, 0.799, 13.228], [5.97, 5.375, 7.392], [7.142, 5.053, 6.328], [6.983, 4.427, 11.487], [5.689, 0.572, 6.062], [8.088, 7.968, 6.926], [10.138, 7.206, 8.36], [0.362, 3.279, 13.432], [10.183, 3.906, 12.101], [6.111, 5.195, 10.39], [8.391, 1.663, 7.435], [3.464, 3.532, 10.196], [6.766, 9.087, 8.911], [2.854, 0.858, 6.108], [1.548, 0.157, 5.436], [4.211, 0.313, 5.392], [0.846, 0.713, 9.961], [0.456, 7.075, 9.701], [0.704, 4.447, 14.52], [4.454, 4.816, 10.479], [2.7, 6.275, 14.056], [1.172, 9.914, 12.456], [4.683, 4.481, 6.945], [2.86, 9.45, 16.555], [7.195, 10.132, 12.259], [1.26, 6.338, 16.254], [9.685, 2.948, 9.87], [3.076, 2.492, 6.183], [1.245, 5.982, 14.734], [10.431, 5.664, 10.332], [6.43, 4.784, 8.828], [2.626, 9.043, 14.967], [9.149, 4.119, 7.84], [6.792, 8.113, 14.317], [2.651, 0.53, 7.718], [3.12, 7.578, 11.811], [9.586, 7.378, 6.827], [9.504, 0.503, 5.402], [8.792, 3.213, 5.401], [6.974, 1.133, 5.212], [3.714, 2.432, 11.372], [6.045, 9.573, 6.556], [3.292, 2.504, 12.935], [5.433, 1.809, 7.099], [8.686, 4.574, 6.347], [4.059, 0.077, 16.54], [1.075, 9.832, 10.823], [0.218, 4.083, 10.531], [1.196, 0.878, 8.352], [1.64, 2.423, 12.988], [10.424, 8.464, 5.929], [8.307, 2.104, 16.548], [6.548, 2.764, 18.231], [4.832, 2.661, 20.09], [10.12, 3.831, 19.673], [10.123, 1.231, 21.973], [3.162, 4.072, 19.684], [10.098, 2.156, 18.322], [8.342, 7.868, 20.204], [4.807, 1.564, 18.104], [4.675, 5.556, 14.224], [10.11, 8.859, 19.621], [6.743, 8.952, 19.553], [6.623, 5.01, 23.362], [6.285, 4.328, 14.441], [4.874, 8.962, 23.726], [4.803, 8.171, 19.998], [4.874, 7.594, 22.256], [1.243, 5.042, 19.911], [3.119, 3.759, 21.776], [6.623, 6.478, 21.967], [10.126, 3.759, 21.779], [10.122, 5.008, 23.365], [3.121, 1.23, 21.971], [5.21, 0.556, 14.795], [4.87, 3.713, 23.726], [1.376, 8.958, 23.728], [6.518, 5.14, 17.652], [10.122, 6.478, 21.972], [3.411, 0.416, 19.028], [1.375, 3.712, 23.738], [1.372, 0.901, 23.788], [8.373, 0.905, 23.787], [6.273, 0.28, 18.776], [8.369, 6.156, 23.785], [6.63, 3.757, 21.779], [4.874, 0.903, 23.78], [1.469, 2.543, 20.083], [4.874, 2.344, 22.255], [6.63, 9.007, 21.773], [1.589, 1.383, 18.273], [1.372, 7.593, 22.253], [1.372, 6.155, 23.786], [8.374, 7.595, 22.254], [1.183, 6.284, 18.252], [5.55, 2.02, 16.086], [1.239, 2.198, 16.316], [8.46, 4.989, 19.61], [3.168, 2.811, 18.064], [10.123, 10.255, 23.359], [2.945, 9.118, 19.679], [1.078, 10.243, 19.518], [8.651, 10.034, 18.89], [3.125, 6.479, 21.971], [6.625, 10.259, 23.358], [10.125, 9.008, 21.772], [5.914, 6.959, 13.49], [6.656, 4.159, 19.7], [6.514, 7.826, 17.989], [1.372, 2.346, 22.262], [8.375, 2.348, 22.26], [3.122, 10.255, 23.358], [8.378, 3.713, 23.737], [8.323, 2.465, 20.149], [3.154, 8.309, 17.704], [3.122, 5.008, 23.363], [6.627, 1.23, 21.968], [10.419, 4.686, 17.773], [4.875, 6.155, 23.788], [8.376, 8.962, 23.729], [8.108, 1.384, 18.467], [3.122, 9.007, 21.771], [4.623, 6.064, 16.066], [8.375, 6.53, 17.256], [1.963, 8.157, 13.289], [8.271, 0.409, 11.403], [10.187, 7.635, 18.095], [0.38, 7.021, 13.794], [6.871, 3.688, 16.227], [3.087, 5.649, 18.323], [8.614, 4.598, 15.697], [4.937, 6.504, 17.972], [1.501, 10.248, 16.888], [10.045, 3.206, 16.34], [9.843, 2.327, 14.198], [7.994, 2.451, 12.019], [7.788, 7.244, 15.209], [5.795, 9.18, 15.002], [1.302, 0.687, 14.668], [5.004, 5.279, 19.767], [8.012, 5.623, 13.627], [3.764, 3.842, 13.614], [1.45, 7.723, 20.048]]}, "structure_after_r2SCAN": {"cell_angstrom": [10.5, 10.5, 29.0], "elements": "O Si Si Si O O O Si O O O O O O O Si O O Si Si O O Si O O Si O O Si O Si O Si O Si O O O Si O O O O O Si Si O O O Si O O O O Si O O Si O O O O O Si O Si O Si Si Si O O O O O Hf O Hf O O Hf Hf Hf Hf Hf O O O Hf O O O O Hf O Hf O O O O O O O O O O O O O Hf O Hf Hf O Hf Hf O O O O Hf Hf O O O Hf O O Hf O Hf Hf Hf O O O Hf O O O O Hf O O Ca Zr O O O Zr O O Zr O Zr O Ca O O Ca O Ca O O", "tags": "11101010011010101100010010001110100001111110111101101010100001010011101011112111111121212122222122121222122212212221111121112221112222112212212111111111111111111111", "positions_angstrom": [[2.56, 9.429, 10.205], [6.036, 8.284, 10.163], [3.118, 7.915, 10.23], [6.634, 8.382, 7.469], [3.623, 0.94, 13.669], [3.826, 2.789, 8.784], [6.088, 9.3, 11.399], [9.465, 2.589, 8.237], [0.504, 2.255, 7.773], [0.242, 8.366, 10.602], [2.09, 6.951, 9.403], [0.215, 10.23, 7.731], [7.787, 8.78, 13.238], [9.564, 5.928, 6.05], [6.508, 6.76, 10.526], [0.152, 10.073, 6.095], [1.848, 3.802, 10.294], [4.551, 8.012, 9.584], [8.408, 1.641, 5.8], [4.251, 2.934, 7.244], [5.741, 6.997, 7.471], [6.551, 0.675, 13.248], [5.97, 5.375, 7.392], [7.142, 5.053, 6.328], [7.027, 4.348, 11.462], [5.689, 0.572, 6.062], [8.088, 7.968, 6.926], [10.138, 7.206, 8.36], [0.391, 3.133, 13.407], [10.232, 3.844, 12.104], [6.14, 5.149, 10.403], [8.391, 1.663, 7.435], [3.49, 3.485, 10.216], [6.766, 9.087, 8.911], [2.854, 0.858, 6.108], [1.548, 0.157, 5.436], [4.211, 0.313, 5.392], [0.881, 0.671, 9.965], [0.488, 7.03, 9.676], [0.736, 4.255, 14.535], [4.487, 4.757, 10.523], [2.707, 6.09, 14.013], [1.198, 9.805, 12.459], [4.683, 4.481, 6.945], [2.876, 9.201, 16.494], [7.283, 10.012, 12.292], [1.273, 6.158, 16.237], [9.702, 2.921, 9.865], [3.076, 2.492, 6.183], [1.266, 5.797, 14.72], [10.476, 5.62, 10.318], [6.43, 4.784, 8.828], [2.667, 8.819, 14.894], [9.149, 4.119, 7.84], [6.841, 7.955, 14.31], [2.651, 0.53, 7.718], [3.129, 7.451, 11.777], [9.586, 7.378, 6.827], [9.504, 0.503, 5.402], [8.792, 3.213, 5.401], [6.974, 1.133, 5.212], [3.736, 2.327, 11.331], [6.045, 9.573, 6.556], [3.311, 2.335, 12.897], [5.433, 1.809, 7.099], [8.686, 4.574, 6.347], [4.055, -0.151, 16.484], [1.108, 9.781, 10.826], [0.25, 4.04, 10.539], [1.196, 0.878, 8.352], [1.657, 2.27, 12.952], [10.424, 8.464, 5.929], [8.258, 1.864, 16.483], [6.514, 2.486, 18.185], [4.787, 2.359, 20.043], [10.077, 3.534, 19.633], [10.061, 0.918, 21.929], [3.113, 3.781, 19.644], [10.05, 1.881, 18.262], [8.285, 7.58, 20.156], [4.769, 1.288, 18.064], [4.697, 5.381, 14.195], [10.05, 8.571, 19.58], [6.697, 8.679, 19.512], [6.561, 4.697, 23.318], [6.307, 4.143, 14.402], [4.812, 8.649, 23.682], [4.752, 7.86, 19.952], [4.812, 7.281, 22.212], [1.195, 4.744, 19.889], [3.057, 3.446, 21.732], [6.561, 6.164, 21.923], [10.064, 3.446, 21.735], [10.06, 4.695, 23.32], [3.059, 0.917, 21.926], [5.211, 0.372, 14.747], [4.808, 3.399, 23.682], [1.314, 8.645, 23.684], [6.484, 4.876, 17.662], [10.06, 6.165, 21.927], [3.373, 0.125, 18.982], [1.313, 3.398, 23.694], [1.31, 0.588, 23.744], [8.311, 0.592, 23.743], [6.233, 0.005, 18.724], [8.307, 5.843, 23.741], [6.568, 3.444, 21.734], [4.812, 0.59, 23.736], [1.413, 2.235, 20.039], [4.812, 2.03, 22.211], [6.568, 8.694, 21.728], [1.544, 1.101, 18.225], [1.31, 7.28, 22.209], [1.31, 5.842, 23.741], [8.312, 7.282, 22.21], [1.142, 6.003, 18.232], [5.503, 1.822, 16.038], [1.194, 1.947, 16.268], [8.419, 4.678, 19.594], [3.12, 2.525, 18.022], [10.061, 9.942, 23.315], [2.898, 8.835, 19.633], [1.032, 9.941, 19.435], [8.598, 9.748, 18.843], [3.063, 6.166, 21.927], [6.563, 9.945, 23.314], [10.063, 8.694, 21.728], [5.958, 6.797, 13.499], [6.608, 3.858, 19.672], [6.471, 7.555, 17.959], [1.31, 2.033, 22.218], [8.313, 2.034, 22.216], [3.06, 9.942, 23.313], [8.316, 3.4, 23.693], [8.271, 2.147, 20.103], [3.175, 8.064, 17.649], [3.06, 4.694, 23.318], [6.565, 0.916, 21.924], [10.398, 4.415, 17.736], [4.813, 5.842, 23.744], [8.314, 8.648, 23.685], [8.063, 1.101, 18.404], [3.06, 8.694, 21.727], [4.635, 5.791, 16.05], [8.333, 6.283, 17.243], [1.926, 7.976, 13.234], [8.389, 0.29, 11.472], [10.141, 7.351, 18.065], [0.374, 6.81, 13.776], [6.828, 3.463, 16.201], [3.04, 5.354, 18.283], [8.589, 4.376, 15.694], [4.894, 6.232, 17.984], [1.507, 9.988, 16.813], [10.001, 2.955, 16.3], [9.832, 2.18, 14.118], [7.998, 2.335, 12.052], [7.841, 7.092, 15.204], [5.85, 9.023, 14.989], [1.31, 0.48, 14.611], [4.948, 4.98, 19.751], [8.044, 5.457, 13.658], [3.796, 3.654, 13.606], [1.403, 7.432, 19.998]]}, "run_times": ["melt and quench of 2 cells with the learned potential PET-MAD, 64 runs (164 atoms): 1,963 to 5,732 s each on 4 vCPUs (AMD EPYC, Intel Xeon).", "r²SCAN relaxation, 127 runs (164 atoms): 104 to 916 s each on 16 vCPUs (AMD EPYC, Intel Xeon).", "HSE06 single point, 4 runs (164 atoms): 477 to 692 s each on 16 vCPUs (AMD EPYC, Intel Xeon)."]}